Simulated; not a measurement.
{"formula": "RhPt2", "space_group": "P-3m1", "property": "orbital make-up of the electronic states", "method": {"name": "r²SCAN, with Löwdin's projections of the states", "program": "our DFT code", "known_error": "In our tests on 61 crystals, our DFT code and VASP agreed within 0.05 eV on a centre and 1 point on a share nine times in ten, but another choice of orbitals often changes a share by 10 to 60% of itself, and typically moves a centre by 0.1 eV, or by 0.3 for an early metal's d and 0.7 for a metal's p."}, "notes": ["Our DFT code projects the states on free atoms' orbitals, made orthogonal by Löwdin's method, and our own script averages over energy, so counts and shares are approximate.", "A shell's centre is the mean energy of the middle 80% of its filled states, over all its element's atoms, and its marks are the means around their 10% and 90% points. Its count includes its share of the bonds, so a formally empty shell has one too.", "Energies are from the Fermi level, and states are counted down to −12 eV. A shell may have gaps between its marks, so its centre is a mean and needn't be a level. Weight in a distant band can pull a mark far out, and the centre too.", "Densities of states are of both spins, and are converged to about 5%, except beside narrow peaks and in dips. Those at the Fermi level are averaged over about 0.1 eV, so beside a steep edge they take in its tail.", "The rest of the states lies in shells that aren't named, such as most elements' outer s, or in no orbital, as between the atoms. Most metals' empty p shells aren't projected on, so their neighbours' counts and shares take in part of that weight.", "These states are calculated without spin–orbit coupling, which would split Pt 5d.", "The remaining notes are on the crystal's structure and ground state.", "The magnetic orders were compared without spin–orbit coupling, which is strong on Rh, and can change which is lowest.", "r²SCAN can give a metal moments that are too large, or that the real one lacks, and can choose the wrong order."], "caution": "The crystal's structure or ground state is in some doubt; see the notes after the results.", "structure": {"cell": {"a": 2.765, "c": 6.754}, "sites": [["Rh", "1a", 0, 0, 0], ["Pt", "2d", "1/3", "2/3", 0.327]], "relaxed_in": "r²SCAN", "starting_structure": "a calculated one from the Alexandria database"}, "values": {"filled_shells": {"Rh 4d": {"electrons_per_atom": 8.1, "centre_eV": -2.85, "lower_mark_eV": -5.6, "upper_mark_eV": -0.5}, "Pt 5d": {"electrons_per_atom": 8.9, "centre_eV": -3.6, "lower_mark_eV": -6.2, "upper_mark_eV": -0.8}}, "states_at_the_fermi_level_per_eV_per_atom": 1.17, "mean_states_per_eV_per_atom_in_ranges_from_the_fermi_level": {"−1.5 to 0 eV": 1.24, "−0.3 to 0 eV": 1.31, "0 to 0.3 eV": 1.31, "0 to 1.5 eV": 0.74}, "shares_at_the_fermi_level_percent": {"Pt 5d": 56, "Rh 4d": 39, "the rest": 5}, "states_at_the_fermi_level_per_eV_per_atom_of_its_element": {"Rh 4d": 1.37, "Pt 5d": 0.97}}, "ground_state": {"method": "r²SCAN", "program": "our DFT code", "energy_above_hull_meV_per_atom": 17, "magnetic_order": "antiferromagnetic"}, "notes_on_the_results": {"notes": ["Within 1.5 eV of the Fermi level the density of states, per eV and atom and averaged over about 0.1 eV, is highest (1.41) at −0.40 eV. Within 1.5 eV of the Fermi level it is lowest (0.27) at the upper end of that range.", "The remaining notes are on the crystal's structure and ground state.", "The crystal lies 17 meV per atom above another structure of this formula, one from Alexandria in space group Immm."]}, "run_times": {"this_property": ["Our DFT code, r²SCAN single point with density of states (6 atoms, 675 k-points, 3,645-point k-mesh for the density of states, spin-polarised): 25 s on 16 vCPUs (Intel Xeon)."]}}